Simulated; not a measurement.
{"subject": "A step of wet etching: the Ge–Ge bond of Ge(OH)₃–GeH₃, attacked in water by water, helped by NH₃, with 3 further water molecules", "context": "The cluster is a free molecule that stands for one site of germanium, with no lattice to hold it. The etchant is met in ammonia and the SC-1 clean. Clusters and etchants are crossed systematically, so this needn't be a workable etch, and one step's rate isn't a film's etch rate.", "cluster_smiles": "[OH][Ge:1]([OH])([OH])[GeH3:2]", "etchant_smiles": "[OH2:3].N", "numbered_atoms": "1 is the centre, 2 leaves it, and 3 or an atom like it attacks. Protons on N, O, S and halogens are free to move, so the names are of the starting forms.", "total_charge": 0, "method": {"search": "A learned potential (OrbMol-v2), with a correction for the solvent that we fitted to DFT, searched at random for the complexes, intermediates and saddles, with protons passing directly or by way of the other molecules. It kept only paths on which the named etchant breaks the named bond, though a water may bind the centre too, and which leave the cluster's other bonds whole. So an attack by another of the molecules, on another bond or on a capping group may be faster. Most of that search ran on a quicker network that we taught to copy the potential, which then refined the lowest. All structures are closed shells, so no path by way of radicals, or of the solid's own electrons and holes, was searched.", "structures_and_vibrations": "B3LYP-D4 in PySCF, in a C-PCM continuum of water with SMD's radii (but at least 2 Å for metals), then converged the lowest candidates, followed each saddle downhill to both its ends by relaxations in short steps, and gave the vibrations, by differences of its forces. Its basis is def2-SVP on H to F, and def2-TZVP on heavier atoms without the main groups' f functions, with diffuse functions on N, chalcogens and halogens. Every structure, vibration and energy here is from DFT or beyond. ", "energies": "Final energies are single points by PySCF, in the def2-TZVPD basis with density fitting, in SMD's continuum of water at 25 °C, with SMD18's radii for Br and I and at least 2 Å for each metal. Elements past Kr have def2's scalar-relativistic core potentials, and there is no other relativity, no spin–orbit coupling and no counterpoise correction. The second continuum is C-PCM, with 1.2 times the van der Waals radii (1.32 Å for H, and at least 2.4 Å for metals) and no surface tensions. The values in a vacuum are on the same structures. There most ions with two or more negative charges don't bind their last electrons, which only the basis holds in. CCSD(T) is a composite estimate of its basis limit in a vacuum, with ωB97M-V's solvation energy added: Hartree–Fock in quadruple zeta, MP2's correlation extrapolated from triple and quadruple zeta (both by PySCF), and Psi4's DLPNO-CCSD(T) less its local MP2 in triple zeta, with its normal cut-offs, but for a tight one on pairs and looser ones on triples. The bases are jun-cc-pV(n+d)Z for H, B to F and Al to Cl, cc-pwCVnZ for the d block, and aug-cc-pwCVnZ less its highest diffuse shell for the heavier p block, with core potentials from Cu on. The d block's outer cores and the heavier p block's d shells are correlated, and other cores are frozen. On 14 small reactions of ours, the local approximation was 0.014 eV (0.6% of their mean size) from canonical CCSD(T) on average, and at most 0.04 eV (3%), and bound every complex a little too weakly.", "charges_and_bond_orders": "Charges, Wiberg's bond orders (both in intrinsic atomic orbitals) and frontier levels are ωB97M-V's in SMD. Atoms are numbered by their lines in that point's own structure, and angles are in degrees.", "free_energies": "A free energy adds to each method's energy the zero-point and thermal terms of a rigid rotor and harmonic oscillator, with Grimme's free-rotor entropy for soft modes, at 1 mol/L. Each state is the lowest arrangement that was found for it, with no symmetry number or entropy of conformers, so values are for one bond. Changes of conformer and of hydrogen bonds, the moves of protons away from an intermediate's centre or within the reactants' and products' complexes, and a metal's uptake of water are all taken to be fast.", "barriers_and_rates": "The barrier is the largest rise in free energy along the path, from the separate reactants, their complex, or any intermediate that is reached before that rise's top. B3LYP-D4, with estimated thermal terms, judges which minima off the path are so reached. But where such a minimum seemed deep enough to raise the barrier, and its way in lay within about 30 kJ/mol of that top, ωB97M-V at 25 °C settles it for all methods. Every method's barrier is along the path that is lowest by ωB97M-V, which needn't be its own lowest. Rates are Eyring's, with no tunnelling or recrossing. The continuum is that of pure water at 25 °C at every temperature, which is a rough stand-in for a hot or concentrated bath, and its own entropy is counted in the energy. Bringing molecules together costs a gas's entropy here, so a barrier from the separate reactants probably grows too fast with temperature, by roughly 15 kJ/mol in 100 K, and these rates give no reliable activation energy."}, "known_errors": "These calculations missed their check against measurements, in every method. On 31 measured rates of molecules in water, ωB97M-V's barriers are 13 kJ/mol (17%) off on average, which is over a hundredfold in rate. It orders 49 of 53 clearly different pairs of molecules' rates rightly, but its differences are about as far off as the measured ones are large. Against 19 etch rates of Si, Ge and their compounds, each taken as one site's barrier, it's 27 kJ/mol (30%) off, and orders only 16 of 21 clear pairs rightly, so it doesn't predict selectivities. Its 22 activation energies are 30 kJ/mol (51%) too low on average. No molecule tested an oxidation, fluoride's attack on Si, or any bond of Si or Ge but Si–O, and nothing tested HfO₂, ZrO₂, a low-k film or any III–V compound but AlN. For bonds of Ge, ωB97M-V rightly makes SiGe slower than Si in TMAH, but with a barrier 40 kJ/mol (46%) too high. That of Ge in H₂O₂ is 57 (83%) too high, which wrongly makes it slower than Si there, though it really etches far faster. Water's own path also runs in such a bath, so a barrier above water's doesn't mean that this etchant slows the step. In our own tests, three new searches in place of the one, with an earlier and less thorough way of following them up, moved 102 barriers by 4 kJ/mol (6%) on average, 13 of them by over 10, and by at most 26. Converging and vibrating the structures again in a triple-zeta basis on every atom moved 21 smaller cases' barriers by 1.2 kJ/mol (1.4%) on average, and by at most 4. The forces leave out the grid's response. Adding it, on a finer grid, moved 34 structures' free energies by 0.3 kJ/mol on average (0.4% of a typical barrier), and by at most 3.", "separate_reactants": {"about": "The zero of every level is the cluster alone at 1 mol/L, and the etchant together with its waters at 1 mol/L, each in the continuum.", "cluster": {"centre": "Ge2", "centre's_charge": 1.37, "centre's_neighbours": [{"atoms": "Ge2–Ge5", "group": "GeH₃, which leaves", "length_ang": 2.442, "bond_order": 0.9, "charge": 0.26}, {"atoms": "Ge2–O1", "group": "OH", "length_ang": 1.804, "bond_order": 0.75, "charge": -0.89, "hydrogen_bonds_accepted": 0, "angle_from_the_leaving_atom": 117}, {"atoms": "Ge2–O3", "group": "OH", "length_ang": 1.799, "bond_order": 0.76, "charge": -0.88, "hydrogen_bonds_accepted": 0, "angle_from_the_leaving_atom": 117}, {"atoms": "Ge2–O4", "group": "OH", "length_ang": 1.813, "bond_order": 0.73, "charge": -0.89, "hydrogen_bonds_accepted": 0, "angle_from_the_leaving_atom": 114}], "highest_filled_eV": -9.989, "lowest_empty_eV": 0.733}, "etchant_with_its_waters": {"molecules": "NH₃ + 4 H₂O", "highest_filled_eV": -10.638, "imaginary_modes_counted_as_real_per_cm": ["34i"]}}, "mechanism": "associative: the centre takes a new group, and the bond breaks afterwards", "lowest_path_found": [{"point": "the reactants' complex", "molecules": "Ge₂H₆O₃ + NH₃ + 4 H₂O", "free_energy_at_25_C_kJ_per_mol": {"ωB97M-V": 22.4, "PBE0-D3(BJ)": 17.1, "r²SCAN-D4": 13.8, "LC-ωPBE-D3(BJ)": 22.8, "ωB97M-V in C-PCM": 19.0}, "energy_without_thermal_terms_by_ωB97M-V_kJ_per_mol": -48.4, "centre": "Ge2", "centre's_charge": 1.33, "centre's_neighbours": [{"atoms": "Ge2–Ge5", "group": "GeH₃, which leaves", "length_ang": 2.435, "bond_order": 0.92, "charge": 0.28}, {"atoms": "Ge2–O1", "group": "OH", "length_ang": 1.823, "bond_order": 0.71, "charge": -0.85, "hydrogen_bonds_accepted": 1, "angle_from_the_leaving_atom": 115}, {"atoms": "Ge2–O3", "group": "OH", "length_ang": 1.8, "bond_order": 0.75, "charge": -0.84, "hydrogen_bonds_accepted": 2, "angle_from_the_leaving_atom": 115}, {"atoms": "Ge2–O4", "group": "OH", "length_ang": 1.794, "bond_order": 0.79, "charge": -0.9, "hydrogen_bonds_accepted": 0, "angle_from_the_leaving_atom": 111}]}, {"point": "saddle 1", "what": "Between the two ends of its descents, Ge2–O10 forms and H27 moves from O10 to N7.", "unstable_mode_per_cm": "791i", "that_mode_mostly_changes": ["N7–H27", "O10–H27"], "free_energy_at_25_C_kJ_per_mol": {"ωB97M-V": 48.1, "PBE0-D3(BJ)": 44.4, "r²SCAN-D4": 35.4, "LC-ωPBE-D3(BJ)": 47.6, "ωB97M-V in C-PCM": 43.4}, "energy_without_thermal_terms_by_ωB97M-V_kJ_per_mol": -18.5, "centre": "Ge2", "centre's_charge": 1.33, "centre's_neighbours": [{"atoms": "Ge2–Ge5", "group": "GeH₃, which leaves", "length_ang": 2.439, "bond_order": 0.9, "charge": 0.24}, {"atoms": "Ge2–O1", "group": "OH", "length_ang": 1.888, "bond_order": 0.6, "charge": -0.88, "hydrogen_bonds_accepted": 1, "angle_from_the_leaving_atom": 95}, {"atoms": "Ge2–O3", "group": "OH", "length_ang": 1.835, "bond_order": 0.68, "charge": -0.85, "hydrogen_bonds_accepted": 1, "angle_from_the_leaving_atom": 125}, {"atoms": "Ge2–O4", "group": "OH", "length_ang": 1.82, "bond_order": 0.73, "charge": -0.89, "hydrogen_bonds_accepted": 0, "angle_from_the_leaving_atom": 123}, {"atoms": "Ge2–O10", "group": "OH₂", "length_ang": 2.166, "bond_order": 0.34, "charge": -0.8, "hydrogen_bonds_accepted": 0, "angle_from_the_leaving_atom": 88}], "other_changing_bonds": [{"atoms": "N7–H27", "length_ang": 1.332, "bond_order": 0.4}, {"atoms": "O10–H27", "length_ang": 1.181, "bond_order": 0.46}]}, {"point": "intermediate 1", "what": "an adduct", "molecules": "Ge₂H₇O₄⁻ + NH₄⁺ + 3 H₂O", "free_energy_at_25_C_kJ_per_mol": {"ωB97M-V": 40.7, "PBE0-D3(BJ)": 38.8, "r²SCAN-D4": 29.7, "LC-ωPBE-D3(BJ)": 40.7, "ωB97M-V in C-PCM": 36.2}, "energy_without_thermal_terms_by_ωB97M-V_kJ_per_mol": -35.8, "centre": "Ge2", "centre's_charge": 1.34, "centre's_neighbours": [{"atoms": "Ge2–Ge5", "group": "GeH₃, which leaves", "length_ang": 2.446, "bond_order": 0.88, "charge": 0.2}, {"atoms": "Ge2–O1", "group": "OH", "length_ang": 1.953, "bond_order": 0.52, "charge": -0.89, "hydrogen_bonds_accepted": 1, "angle_from_the_leaving_atom": 92}, {"atoms": "Ge2–O3", "group": "OH", "length_ang": 1.852, "bond_order": 0.65, "charge": -0.86, "hydrogen_bonds_accepted": 1, "angle_from_the_leaving_atom": 124}, {"atoms": "Ge2–O4", "group": "OH", "length_ang": 1.836, "bond_order": 0.7, "charge": -0.9, "hydrogen_bonds_accepted": 0, "angle_from_the_leaving_atom": 123}, {"atoms": "Ge2–O8", "group": "OH", "length_ang": 1.954, "bond_order": 0.52, "charge": -0.9, "hydrogen_bonds_accepted": 1, "angle_from_the_leaving_atom": 90}]}, {"point": "saddle 2", "what": "Between the two ends of its descents, Ge2–Ge5 breaks.", "unstable_mode_per_cm": "54i", "that_mode_mostly_changes": ["Ge2–Ge5"], "free_energy_at_25_C_kJ_per_mol": {"ωB97M-V": 101.9, "PBE0-D3(BJ)": 97.9, "r²SCAN-D4": 94.1, "LC-ωPBE-D3(BJ)": 115.3, "ωB97M-V in C-PCM": 89.2}, "energy_without_thermal_terms_by_ωB97M-V_kJ_per_mol": 34.1, "centre": "Ge2", "centre's_charge": 1.72, "centre's_neighbours": [{"atoms": "Ge2–Ge5", "group": "GeH₃, which leaves", "length_ang": 3.438, "bond_order": 0.15, "charge": -0.39}, {"atoms": "Ge2–O1", "group": "OH", "length_ang": 1.771, "bond_order": 0.79, "charge": -0.9, "hydrogen_bonds_accepted": 0, "angle_from_the_leaving_atom": 178}, {"atoms": "Ge2–O3", "group": "OH", "length_ang": 1.781, "bond_order": 0.77, "charge": -0.86, "hydrogen_bonds_accepted": 0, "angle_from_the_leaving_atom": 79}, {"atoms": "Ge2–O4", "group": "OH", "length_ang": 1.799, "bond_order": 0.71, "charge": -0.83, "hydrogen_bonds_accepted": 1, "angle_from_the_leaving_atom": 76}, {"atoms": "Ge2–O10", "group": "OH", "length_ang": 1.798, "bond_order": 0.72, "charge": -0.84, "hydrogen_bonds_accepted": 1, "angle_from_the_leaving_atom": 77}]}, {"point": "intermediate 2", "what": "an intermediate with the bond broken and a new group on the centre", "molecules": "GeH₄O₄ + GeH₃⁻ + NH₄⁺ + 3 H₂O", "free_energy_at_25_C_kJ_per_mol": {"ωB97M-V": 97.6, "PBE0-D3(BJ)": 91.7, "r²SCAN-D4": 87.5, "LC-ωPBE-D3(BJ)": 111.4, "ωB97M-V in C-PCM": 93.5}, "energy_without_thermal_terms_by_ωB97M-V_kJ_per_mol": 25.9, "centre": "Ge2", "centre's_charge": 1.78, "centre's_neighbours": [{"atoms": "Ge2–Ge5", "group": "GeH₃, which leaves", "length_ang": 4.092, "bond_order": 0, "charge": -0.38}, {"atoms": "Ge2–O1", "group": "OH", "length_ang": 1.756, "bond_order": 0.83, "charge": -0.88, "hydrogen_bonds_accepted": 0, "angle_from_the_leaving_atom": 147}, {"atoms": "Ge2–O3", "group": "OH", "length_ang": 1.777, "bond_order": 0.78, "charge": -0.87, "hydrogen_bonds_accepted": 0, "angle_from_the_leaving_atom": 110}, {"atoms": "Ge2–O4", "group": "OH", "length_ang": 1.791, "bond_order": 0.73, "charge": -0.84, "hydrogen_bonds_accepted": 1, "angle_from_the_leaving_atom": 62}, {"atoms": "Ge2–O10", "group": "OH", "length_ang": 1.782, "bond_order": 0.76, "charge": -0.86, "hydrogen_bonds_accepted": 1, "angle_from_the_leaving_atom": 53}]}, {"point": "saddle 3", "what": "Between the two ends of its descents, H12 moves from O3 to Ge5.", "unstable_mode_per_cm": "1304i", "that_mode_mostly_changes": ["O3–H12", "Ge5–H12"], "free_energy_at_25_C_kJ_per_mol": {"ωB97M-V": 112.0, "PBE0-D3(BJ)": 102.8, "r²SCAN-D4": 89.1, "LC-ωPBE-D3(BJ)": 116.7, "ωB97M-V in C-PCM": 102.8}, "energy_without_thermal_terms_by_ωB97M-V_kJ_per_mol": 58.3, "centre": "Ge2", "centre's_charge": 1.75, "centre's_neighbours": [{"atoms": "Ge2–Ge5", "group": "GeH₃, which leaves", "length_ang": 4.131, "bond_order": 0, "charge": -0.12}, {"atoms": "Ge2–O1", "group": "OH", "length_ang": 1.803, "bond_order": 0.71, "charge": -0.87, "hydrogen_bonds_accepted": 1, "angle_from_the_leaving_atom": 114}, {"atoms": "Ge2–O3", "group": "OH", "length_ang": 1.749, "bond_order": 0.85, "charge": -0.9, "hydrogen_bonds_accepted": 2, "angle_from_the_leaving_atom": 43}, {"atoms": "Ge2–O4", "group": "OH", "length_ang": 1.777, "bond_order": 0.78, "charge": -0.89, "hydrogen_bonds_accepted": 0, "angle_from_the_leaving_atom": 135}, {"atoms": "Ge2–O9", "group": "OH", "length_ang": 1.784, "bond_order": 0.77, "charge": -0.87, "hydrogen_bonds_accepted": 0, "angle_from_the_leaving_atom": 72}], "other_changing_bonds": [{"atoms": "O3–H12", "length_ang": 1.246, "bond_order": 0.38}, {"atoms": "Ge5–H12", "length_ang": 1.844, "bond_order": 0.55}]}, {"point": "the products' complex", "molecules": "GeH₃O₄⁻ + GeH₄ + NH₄⁺ + 3 H₂O", "free_energy_at_25_C_kJ_per_mol": {"ωB97M-V": 33.3, "PBE0-D3(BJ)": 37.2, "r²SCAN-D4": 22.8, "LC-ωPBE-D3(BJ)": 31.5, "ωB97M-V in C-PCM": 33.5}, "energy_without_thermal_terms_by_ωB97M-V_kJ_per_mol": -32.1, "centre": "Ge2", "centre's_charge": 1.71, "centre's_neighbours": [{"atoms": "Ge2–Ge5", "group": "GeH₄, which leaves", "length_ang": 4.168, "bond_order": 0, "charge": 0.39}, {"atoms": "Ge2–O1", "group": "OH", "length_ang": 1.795, "bond_order": 0.74, "charge": -0.88, "hydrogen_bonds_accepted": 0}, {"atoms": "Ge2–O3", "group": "O", "length_ang": 1.72, "bond_order": 1.0, "charge": -1.03, "hydrogen_bonds_accepted": 2}, {"atoms": "Ge2–O4", "group": "OH", "length_ang": 1.789, "bond_order": 0.75, "charge": -0.91, "hydrogen_bonds_accepted": 0}, {"atoms": "Ge2–O9", "group": "OH", "length_ang": 1.815, "bond_order": 0.67, "charge": -0.86, "hydrogen_bonds_accepted": 1}], "imaginary_modes_counted_as_real_per_cm": ["6i"]}], "barrier": {"at_25_C_kJ_per_mol": {"ωB97M-V": 112.0, "PBE0-D3(BJ)": 102.8, "r²SCAN-D4": 94.1, "LC-ωPBE-D3(BJ)": 116.7, "ωB97M-V in C-PCM": 102.8}, "range_over_the_methods_kJ_per_mol": 22.6, "that_range_as_percent_of_ωB97M-V's_barrier": 20, "by_ωB97M-V_it_runs": "from the separate reactants to saddle 3", "its_parts_by_ωB97M-V_kJ_per_mol": {"energy_in_a_vacuum": 50.5, "the_continuum": 7.8, "zero_point_energy": -3.4, "thermal_enthalpy": -2.8, "minus_T_times_entropy": 60.0}, "the_same_rise_by_the_structures'_B3LYP-D4_kJ_per_mol": 112.0}, "rates": [{"celsius": 25, "barrier_by_ωB97M-V_kJ_per_mol": 112.0, "log10_of_the_rate_per_second_with_1_mol_per_L_of_etchant": {"ωB97M-V": -6.8, "PBE0-D3(BJ)": -5.2, "r²SCAN-D4": -3.7, "LC-ωPBE-D3(BJ)": -7.7, "ωB97M-V in C-PCM": -5.2}, "log10_of_the_dilute_rate_constant_from_the_separate_reactants_by_ωB97M-V_L_per_mol_s": -6.8}, {"celsius": 80, "barrier_by_ωB97M-V_kJ_per_mol": 123.2, "log10_of_the_rate_per_second_with_1_mol_per_L_of_etchant": {"ωB97M-V": -5.4, "PBE0-D3(BJ)": -4.0, "r²SCAN-D4": -2.7, "LC-ωPBE-D3(BJ)": -6.0, "ωB97M-V in C-PCM": -4.0}}], "net_reaction": {"about": "That bond's reaction with the neutral reagent, between separate molecules in the continuum with no explicit water, each at 1 mol/L but for water, which is pure. Against eight measured equilibria, ωB97M-V's net reactions are 28 kJ/mol (109%) too favourable for the four in which HF replaces a borate's OH, and 6 (47%) off on average for the rest.", "smiles": "O + [OH][Ge]([OH])([OH])[GeH3] >> [GeH4] + [OH][Ge]([OH])([OH])[OH]", "free_energy_at_25_C_kJ_per_mol": {"ωB97M-V": -9.5, "PBE0-D3(BJ)": 0.4, "r²SCAN-D4": -10.1, "LC-ωPBE-D3(BJ)": -8.6, "CCSD(T)": -6.6, "ωB97M-V in C-PCM": -18.8}, "energy_without_thermal_terms_by_ωB97M-V_kJ_per_mol": 5.3}, "starts_in_the_search": 8907, "series": ["Ge–GeH₃, with OH or GeH₃ on the centre, in which what changes is the number of GeH₃ groups on the centre", "Ge–GeH₃, with H or OH on the centre, in which what changes is the number of OH groups on the centre", "Ge–GeH₃, with OH or F on the centre, in which what changes is the number of F groups on the centre", "M(OH)₃–M′H₃, in which what changes is the elements M and M′", "Ge(OH)₃–GeH₃ with each etchant"], "structures_ang": {"the separate cluster": ["O -0.567 -2.142 0.263", "Ge 0.351 -0.594 0.139", "O 1.337 -0.820 1.627", "O 1.568 -0.811 -1.187", "Ge -0.968 1.454 -0.036", "H -1.269 -2.207 -0.403", "H 1.903 -0.053 1.808", "H 1.298 -0.361 -2.004", "H -2.002 1.441 1.099", "H -1.651 1.455 -1.410", "H -0.002 2.638 0.104"], "the reactants' complex": ["O -0.463 1.659 1.560", "Ge -0.401 -0.140 1.273", "O -0.294 -0.171 -0.524", "O 1.177 -0.705 1.913", "Ge -2.251 -1.402 2.231", "O 3.191 0.566 0.517", "N -2.250 -1.590 -1.652", "O 1.671 2.884 0.250", "O 0.295 2.046 -2.039", "O 2.118 -0.894 -1.621", "H -0.579 1.870 2.501", "H -1.053 -0.717 -0.957", "H 1.940 -0.245 1.474", "H -2.258 -1.167 3.749", "H -2.031 -2.886 1.904", "H -3.546 -0.886 1.589", "H 2.735 1.435 0.404", "H 2.959 0.064 -0.297", "H -3.169 -1.168 -1.500", "H -2.132 -1.685 -2.664", "H -2.296 -2.538 -1.270", "H 1.305 2.726 -0.650", "H 0.948 2.548 0.827", "H 0.845 1.717 -2.765", "H 0.049 1.239 -1.523", "H 1.224 -0.719 -1.236", "H 2.265 -1.843 -1.493"], "saddle 1": ["O -2.423 -0.415 -1.024", "Ge -0.635 -1.020 -0.963", "O -0.020 0.521 -1.747", "O -0.961 -2.320 -2.194", "Ge -0.645 -1.440 1.439", "O 1.289 1.759 1.913", "N 2.943 -0.256 0.380", "O -0.477 2.609 0.006", "O -3.049 1.683 0.552", "O 1.422 -1.696 -1.008", "H -2.726 -0.251 -1.931", "H 0.938 0.468 -1.891", "H -0.177 -2.876 -2.324", "H 0.773 -1.700 1.968", "H -1.262 -0.233 2.165", "H -1.522 -2.682 1.689", "H 0.614 2.077 1.260", "H 0.783 1.236 2.551", "H 3.619 0.254 -0.195", "H 2.391 0.438 0.909", "H 3.474 -0.813 1.054", "H -0.286 1.922 -0.677", "H -1.403 2.402 0.272", "H -2.872 0.902 -0.043", "H -3.741 2.191 0.103", "H 1.805 -1.737 -1.899", "H 2.150 -1.023 -0.366"], "intermediate 1": ["O 1.569 0.459 -1.991", "Ge 0.313 1.434 -0.857", "O -1.096 0.465 -1.569", "O 0.695 2.944 -1.829", "Ge 1.530 0.802 1.168", "O 1.632 -2.126 -1.424", "N -0.124 -2.716 0.663", "O -0.997 2.408 0.216", "O -2.109 1.087 2.254", "O -2.296 -0.997 0.407", "H 1.415 0.620 -2.935", "H -0.749 -0.167 -2.219", "H 0.192 3.687 -1.463", "H 1.764 2.054 2.039", "H 2.897 0.171 0.839", "H 0.717 -0.205 2.005", "H 2.551 -2.332 -1.199", "H 1.629 -1.148 -1.656", "H -0.419 -3.695 0.584", "H 0.339 -2.580 1.567", "H 0.551 -2.486 -0.111", "H -1.665 1.612 1.525", "H -1.749 2.705 -0.320", "H -1.406 0.910 2.896", "H -2.288 -0.354 1.155", "H -1.930 -0.469 -0.347", "H -0.966 -2.082 0.606"], "saddle 2": ["O 2.324 0.410 -1.201", "Ge 0.659 0.988 -1.368", "O 0.850 2.077 -2.765", "O -0.303 -0.504 -1.661", "Ge -2.550 2.158 -1.766", "O 2.511 -1.549 0.732", "N 0.938 0.130 2.428", "O -1.165 -1.779 2.395", "O 0.072 -2.578 0.067", "O 0.317 1.791 0.204", "H 2.430 -0.289 -0.510", "H -0.013 2.477 -2.974", "H -1.239 -0.239 -1.755", "H -2.836 3.155 -2.976", "H -3.239 3.056 -0.646", "H -3.810 1.219 -2.024", "H 3.276 -2.143 0.751", "H 1.729 -2.106 0.497", "H 1.208 0.574 3.310", "H 0.700 0.847 1.711", "H 0.112 -0.495 2.564", "H -0.830 -2.140 1.539", "H -2.043 -1.421 2.191", "H -0.113 -1.882 -0.612", "H -0.095 -3.428 -0.368", "H -0.603 2.117 0.185", "H 1.714 -0.446 2.052"], "intermediate 2": ["O 2.679 0.222 -1.177", "Ge 1.146 0.978 -1.576", "O 1.552 1.948 -3.008", "O -0.051 -0.298 -1.962", "Ge -2.743 1.622 -0.477", "O 2.334 -1.524 0.879", "N 0.733 0.455 2.204", "O -1.603 -1.110 1.854", "O -0.069 -2.336 -0.114", "O 0.555 1.986 -0.231", "H 2.608 -0.424 -0.425", "H 0.817 2.518 -3.289", "H -0.974 0.034 -1.912", "H -4.138 2.214 -0.974", "H -3.400 0.610 0.583", "H -2.672 0.503 -1.638", "H 3.008 -2.196 1.059", "H 1.533 -2.008 0.557", "H 0.903 0.918 3.101", "H 0.709 1.149 1.429", "H -0.179 -0.058 2.213", "H -2.260 -0.549 1.402", "H -1.169 -1.622 1.132", "H -0.085 -1.680 -0.854", "H -0.269 -3.196 -0.514", "H -0.446 2.072 -0.254", "H 1.482 -0.229 1.994"], "saddle 3": ["O -1.544 -1.729 0.592", "Ge -1.464 -0.329 -0.542", "O 0.234 -0.033 -0.841", "O -2.358 1.039 0.157", "Ge 1.183 -0.813 -3.676", "O -0.728 1.931 2.214", "N 0.034 -0.749 2.814", "O 1.155 2.261 0.293", "O -2.414 -0.672 -2.013", "O 2.076 -1.056 0.890", "H -2.459 -1.980 0.797", "H 0.621 -0.339 -1.986", "H -1.885 1.406 0.942", "H 2.325 -1.887 -3.829", "H 1.733 0.308 -4.638", "H 0.086 -1.453 -4.611", "H -0.908 2.708 2.765", "H -0.003 2.192 1.586", "H -0.678 -1.271 2.272", "H 0.106 -1.110 3.770", "H 0.937 -0.858 2.300", "H 0.835 1.462 -0.203", "H 0.989 3.010 -0.300", "H -0.233 0.257 2.813", "H -1.893 -1.166 -2.669", "H 2.816 -0.430 0.884", "H 1.436 -0.702 0.219"], "the products' complex": ["O -2.095 -1.873 -1.452", "Ge -1.292 -0.500 -0.621", "O 0.179 0.064 -1.314", "O -2.647 0.668 -0.587", "Ge 1.313 -3.701 -0.042", "O -1.384 2.942 0.437", "N 2.061 0.556 0.493", "O 0.291 2.676 -1.668", "O -0.944 -0.998 1.089", "O -0.036 1.354 2.323", "H -1.468 -2.596 -1.616", "H 0.720 -3.207 -1.372", "H -2.338 1.524 -0.207", "H 2.254 -4.889 -0.316", "H 0.179 -4.154 0.893", "H 2.107 -2.565 0.622", "H -1.775 3.821 0.548", "H -0.773 3.003 -0.345", "H 2.564 -0.282 0.800", "H 2.735 1.253 0.162", "H 1.351 0.307 -0.283", "H 0.225 1.672 -1.610", "H -0.107 2.912 -2.519", "H 1.509 0.944 1.284", "H -1.709 -1.428 1.504", "H -0.420 0.493 2.045", "H -0.500 2.004 1.750"]}, "run_times": ["search by a learned potential (OrbMol-v2) plus a model of solvation (27 atoms): 1,502 s on 32 vCPUs (AMD EPYC).", "convergence of saddles, with the descents to their ends, by B3LYP-D4 in C-PCM water, in PySCF, 3 runs (27 atoms): 887 to 1,524 s each on 8 vCPUs (AMD EPYC, Intel Xeon).", "relaxation of the lowest candidates by B3LYP-D4 in C-PCM water, in PySCF, 4 runs (27 atoms): 377 to 648 s each on 8 vCPUs (AMD EPYC, Intel Xeon).", "vibrations by B3LYP-D4 in C-PCM water, in PySCF, 7 runs (27 atoms): 796 to 1,491 s each on 16 vCPUs (AMD EPYC, Intel Xeon).", "search by a learned potential (OrbMol-v2) plus a model of solvation, 2 runs (11 to 16 atoms): 94 to 433 s each on 16 vCPUs (AMD EPYC).", "relaxation of the lowest candidates by B3LYP-D4 in C-PCM water, in PySCF, 5 runs (3 to 16 atoms): 17 to 155 s each on 4 vCPUs (AMD EPYC, Intel Xeon).", "vibrations by B3LYP-D4 in C-PCM water, in PySCF, 5 runs (3 to 16 atoms): 7 to 267 s each on 4 vCPUs (AMD EPYC).", "search by a learned potential (OrbMol-v2) plus a model of solvation, 3 runs (3 to 9 atoms): 10 to 198 s each on 4 vCPUs (AMD EPYC, Intel Xeon).", "def2-TZVPD single points in PySCF, in four functionals in SMD water, and in ωB97M-V also in C-PCM and a vacuum, 12 runs (3 to 27 atoms): 18 to 1,569 s each on 4 vCPUs (AMD EPYC, Intel Xeon)."]}